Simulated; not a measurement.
{"formula": "TiRhCu", "space_group": "Pnma", "property": "orbital make-up of the electronic states", "method": {"name": "r²SCAN, with Löwdin's projections of the states", "program": "our DFT code", "known_error": "In our tests on 61 crystals, our DFT code and VASP agreed within 0.05 eV on a centre and 1 point on a share nine times in ten, but another choice of orbitals often changes a share by 10 to 60% of itself, and typically moves a centre by 0.1 eV, or by 0.3 for an early metal's d and 0.7 for a metal's p."}, "notes": ["Our DFT code projects the states on free atoms' orbitals, made orthogonal by Löwdin's method, and our own script averages over energy, so counts and shares are approximate.", "A shell's centre is the mean energy of the middle 80% of its filled states, over all its element's atoms, and its marks are the means around their 10% and 90% points. Its count includes its share of the bonds, so a formally empty shell has one too.", "Energies are from the Fermi level, and states are counted down to −12 eV, or −17 for Ti 3d. A shell may have gaps between its marks, so its centre is a mean and needn't be a level. Weight in a distant band can pull a mark far out, and the centre too.", "Densities of states are of both spins, and are converged to about 5%, except beside narrow peaks and in dips. Those at the Fermi level are averaged over about 0.1 eV, so beside a steep edge they take in its tail.", "The rest of the states lies in shells that aren't named, such as most elements' outer s, or in no orbital, as between the atoms. Most metals' empty p shells aren't projected on, so their neighbours' counts and shares take in part of that weight."], "structure": {"cell": {"a": 5.169, "b": 4.077, "c": 7.837}, "sites": [["Ti", "4c", 0.1696, 0.25, 0.0936], ["Rh", "4c", 0.1761, 0.25, 0.4217], ["Cu", "4c", 0.0783, 0.25, 0.7533]], "relaxed_in": "r²SCAN", "starting_structure": "a calculated one from the Alexandria database"}, "values": {"filled_shells": {"Ti 3d": {"electrons_per_atom": 2.8, "centre_eV": -2.48, "lower_mark_eV": -4.8, "upper_mark_eV": -0.3}, "Rh 4d": {"electrons_per_atom": 8.4, "centre_eV": -3.19, "lower_mark_eV": -4.8, "upper_mark_eV": -1.7}, "Cu 3d": {"electrons_per_atom": 9.7, "centre_eV": -3.25, "lower_mark_eV": -4.5, "upper_mark_eV": -2.0}}, "states_at_the_fermi_level_per_eV_per_atom": 0.59, "mean_states_per_eV_per_atom_in_ranges_from_the_fermi_level": {"−1.5 to 0 eV": 0.52, "−0.3 to 0 eV": 0.56, "0 to 0.3 eV": 0.64, "0 to 1.5 eV": 0.85}, "shares_at_the_fermi_level_percent": {"Ti 3d": 57, "Rh 4d": 14, "Cu 3d": 8, "the rest": 21}, "states_at_the_fermi_level_per_eV_per_atom_of_its_element": {"Ti 3d": 0.99, "Rh 4d": 0.25, "Cu 3d": 0.15}}, "ground_state": {"method": "r²SCAN", "program": "our DFT code", "energy_above_hull_meV_per_atom": 34, "magnetic_order": "none"}, "notes_on_the_results": {"notes": ["Within 1.5 eV of the Fermi level the density of states, per eV and atom and averaged over about 0.1 eV, is highest (1.35) at +1.40 eV. Within 1.5 eV of the Fermi level it is lowest (0.32) at −1.25 eV."]}, "run_times": {"this_property": ["Our DFT code, r²SCAN single point with density of states (12 atoms, 315 k-points, 1,872-point k-mesh for the density of states): 42 s on 16 vCPUs (Intel Xeon)."]}}